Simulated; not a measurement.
{"formula": "CuAl3P2Se2", "space_group": "P-4m2", "property": "point defect", "of": {"defect": "Co on Cu's site"}, "method": {"name": "r²SCAN supercell at one k-point, searched from several starting structures in PBEsol, corrected for its size, and set against HSE06's band edges", "program": "VASP 6.6.1, with our DFT code for the band edges and the permittivity, and pydefect 0.10.1 for the correction", "known_error": "Twenty-nine levels of Ti to Cu, nearly all in tetrahedral semiconductors, were 0.2 eV from measured ones on average, but both in gaps of over 3.5 eV were 0.8 too high; formation energies were 0.5 eV off for Schottky and Frenkel pairs, nearly all in halides, and a like calculation of neutral oxygen vacancies was 0.8 eV off."}, "notes": ["Charges from +4 to −2 were calculated, in a supercell of 64 atoms whose images lie 11.0 Å apart. There, at one mean-value k-point, away from Γ, VASP relaxed 37 defect structures with PBEsol, and then, with r²SCAN, the best at each charge that the defect held. A relaxation stops, often at its first step in the second functional, once it is predicted to gain under 4 meV more in the first or 8 meV in the second, and that gain is counted. One that runs out of steps may have up to 50 meV left. The size correction (after Kumagai and Oba) uses a static permittivity of 9.1 to 9.2 by axis.", "Only the nearest neighbours are listed, so longer bonds may be left out.", "The remaining notes are on the crystal's structure and ground state.", "r²SCAN puts Cu's and Ag's filled d levels too high, so such a compound's gap is typically 0.6 to 1.1 eV too narrow, and can close."], "caution": "Some of these results are doubtful; see the notes after them.", "structure": {"cell": {"a": 3.891, "c": 11.126}, "sites": [["Cu", "1a", 0, 0, 0], ["Al", "1d", 0, 0, 0.5], ["Al", "2f", 0.5, 0.5, 0.2558], ["P", "2g", 0, 0.5, 0.3773], ["Se", "2g", 0, 0.5, 0.8731]], "relaxed_in": "r²SCAN", "starting_structure": "a calculated one, made by putting other elements into a structure from the Materials Project or the Crystallography Open Database and relaxing it with the learned potential PET-OMat"}, "values": {"host_band_gap_eV": 1.91, "stable_charges": [1, 0], "further_charges_may_be_stable": true, "transition_levels": [{"charges": "+1/0", "above_valence_band_eV": 1.05, "below_conduction_band_eV": 0.85}], "formation_energy_with_fermi_level_at_valence_band_top_eV": {"+1": 0.23, "0": 1.28}, "formation_energy_with_fermi_level_in_mid_gap_eV": 1.18, "growth_for_these_energies": {"favours_the_defect": "most", "chemical_potentials_from_elements_at_0_K_eV": {"Co": -0.67, "Cu": 0.0}, "in_equilibrium_with": ["the phases into which the crystal would decompose, in its place", "elemental Cu", "solid AlP from the Materials Project", "solid CuAlSe₂ from the Materials Project", "solid CoP₃ from the Materials Project", "solid CuAl₅Se₈ (structure by analogy)"]}, "unpaired_electrons": {"+1": 3, "0": 2}, "capture_of_a_carrier": {"charge_before": 0, "captures": "hole", "zero_phonon_line_eV": 1.05, "relaxation_energy_eV": 0.15, "mean_phonon_energy_meV": 33, "huang_rhys_factor": 4.4, "classical_barrier_to_nonradiative_capture_eV": 1.42, "emission_peak_if_radiative_eV": 0.91, "emission_width_at_300_K_eV": 0.22}}, "ground_state": {"method": "r²SCAN", "program": "our DFT code", "energy_above_hull_meV_per_atom": 6, "magnetic_order": "none"}, "notes_on_the_results": {"notes": ["Aligned by the mean electrostatic potential, HSE06's valence-band top lies 0.67 eV below r²SCAN's, and its conduction-band bottom 0.03 eV above r²SCAN's, whose gap is 1.20 eV with the supercell's settings. Unless it is said below, a deep level stays put while those edges move, so its depth changes by that edge's shift.", "At a charge of +1, with three unpaired electrons and 86% of the atoms' spin on one Co, it has 4 Se at 2.41 Å, where Cu had 4 Se at 2.40 Å. At a charge of 0, with two unpaired electrons and 95% of the atoms' spin on one Co, it has 4 Se at 2.38 to 2.45 Å, where Cu had 4 Se at 2.40 Å.", "These energies put the crystal 6 meV per atom above its competing phases of other formulas, which is within the functional's error, so it is taken as level with them, which narrows the chemical potentials' range or fixes them.", "At a charge of 0 the defect can capture a hole from the valence-band top, which frees 1.05 eV. The atoms then move, by 2.0 amu^½ Å in mass-weighted distance, and give 0.15 eV to phonons, so the emission peaks at 0.91 eV. Of that relaxation, 0.05 eV is the correction for the cell's size, mostly for the ions' polarisation beyond it. The motion and its forces are only those within the cell. By the forces that set off that motion, the phonons' mean energy is 33 meV, and so the Huang–Rhys factor is 4.4. That makes the band 0.16 eV wide at half its height in the cold, and 0.22 eV at 300 K. The two states' parabolas cross 1.4 eV up, which is the classical barrier to capture without light. Any error in HSE06's gap passes into these energies. Stiff modes rule the phonons' mean energy, so the Huang–Rhys factor is a lower bound. This isn't the light of a transition within Co's own d or f shells, which wasn't calculated. In our tests in GaN, this method's emission peaks were 0.15 to 0.9 eV too low.", "Where Co has a partly filled d or f shell, its levels are less sure, since r²SCAN misplaces such a shell. At a charge of +2 a state with two unpaired electrons lay lowest in PBEsol, but had some of its charge in a band. So the one that was kept, with no unpaired electrons, may be an excited state, and that charge more stable than it seems.", "These numbers aren't settled, and are only for information. With the Fermi level at the valence-band top, the formation energy came out at 1.58 eV at a charge of +2.", "With the Fermi level at the valence-band top, the formation energy is 6.96 eV at a charge of −2. By these runs that charge is never stable, and in a larger cell the defect may not keep it."]}, "run_times": {"this_property": ["Our DFT code, r²SCAN single point (8 atoms, 50 k-points): 7 s on 4 vCPUs (AMD EPYC).", "Our DFT code, HSE06 single point with band energies (8 atoms, 147 k-points, bands at 3 k-points): 71 s on 16 vCPUs (AMD EPYC).", "Our DFT code, r²SCAN single point with band energies (8 atoms, 128 k-points, bands at 4 k-points): 8 s on 4 vCPUs (AMD EPYC).", "Our DFT code, r²SCAN DFPT Γ-point phonons, permittivity and Born charges with their ground state (8 atoms, 128 k-points, further k-points of its own for the field's response): 35 s on 16 vCPUs (AMD EPYC).", "pydefect, finite-size charge corrections, 40 runs: 2 to 3 s each on 4 vCPUs, summing to 88 s.", "Its runs, timed or not, include those on the perfect crystal, and any on an element, but not those behind its hull of competing phases."]}}